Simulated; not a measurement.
{"formula": "C18H12N2O2Pt", "space_group": "P2_1/c", "property": "orbital make-up of the electronic states", "method": {"name": "r²SCAN+rVV10, with Löwdin's projections of the states", "program": "our DFT code", "known_error": "In our tests on 61 crystals, our DFT code and VASP agreed within 0.05 eV on a centre and 1 point on a share nine times in ten, but another choice of orbitals often changes a share by 10 to 60% of itself, and typically moves a centre by 0.1 eV, or by 0.3 for an early metal's d and 0.7 for a metal's p."}, "notes": ["Our DFT code projects the states on free atoms' orbitals, made orthogonal by Löwdin's method, and our own script averages over energy, so counts and shares are approximate.", "A shell's centre is the mean energy of the middle 80% of its filled states, over all its element's atoms, and its marks are the means around their 10% and 90% points. Its count includes its share of the bonds, so a formally empty shell has one too.", "What a shell has below the lowest energy that is counted, as in the 2s bands of N, O and F, is left out, so its count can be short.", "Energies are from the valence-band top, and states are counted down to −12 eV. A shell may have gaps between its marks, so its centre is a mean and needn't be a level. Weight in a distant band can pull a mark far out, and the centre too.", "The shares of the highest filled and the lowest empty state are means over any states that are degenerate with them. Those within 0.3 eV can differ, since a flatter band nearby can outweigh that state.", "The rest of the states lies in shells that aren't named, such as most elements' outer s, or in no orbital, as between the atoms. Most metals' empty p shells aren't projected on, so their neighbours' counts and shares take in part of that weight.", "These states are calculated without spin–orbit coupling, which would split Pt 5d."], "caution": "The crystal's structure or ground state is in some doubt; see the notes after the results.", "values": {"filled_shells": {"N 2p": {"electrons_per_atom": 3.2, "centre_eV": -6.28, "lower_mark_eV": -9.5, "upper_mark_eV": -3.3}, "H 1s": {"electrons_per_atom": 0.6, "centre_eV": -6.7, "lower_mark_eV": -9.7, "upper_mark_eV": -4.3}, "Pt 5d": {"electrons_per_atom": 8.3, "centre_eV": -2.38, "lower_mark_eV": -6.7, "upper_mark_eV": -0.9}, "C 2p": {"electrons_per_atom": 2.6, "centre_eV": -5.68, "lower_mark_eV": -9.4, "upper_mark_eV": -1.9}, "O 2p": {"electrons_per_atom": 4.7, "centre_eV": -4.84, "lower_mark_eV": -8.4, "upper_mark_eV": -1.3}}, "shares_within_0.3_eV_of_the_valence_band_top_percent": {"C 2p": 47, "O 2p": 27, "Pt 5d": 24, "N 2p": 1, "the rest": 1}, "shares_within_0.3_eV_of_the_conduction_band_bottom_percent": {"C 2p": 74, "N 2p": 18, "O 2p": 2, "the rest": 5}, "shares_of_the_highest_filled_state_percent": {"C 2p": 49, "O 2p": 28, "Pt 5d": 21, "N 2p": 1, "the rest": 1}, "shares_of_the_lowest_empty_state_percent": {"C 2p": 73, "N 2p": 21, "O 2p": 1, "the rest": 5}}, "structure": {"cell": {"a": 11.287, "b": 4.601, "c": 14.837, "beta": 119.68}, "sites": [["N", "4e", 0.1156, 0.2176, 0.6101], ["H", "4e", 0.0365, 0.2351, 0.2077], ["H", "4e", 0.1945, 0.5963, 0.3358], ["H", "4e", 0.2935, 0.0972, 0.4009], ["H", "4e", 0.3669, 0.6525, 0.8029], ["H", "4e", 0.4583, 0.731, 0.518], ["H", "4e", 0.4648, 0.5854, 0.681], ["Pt", "2a", 0, 0, 0], ["C", "4e", 0.1117, 0.1515, 0.6956], ["C", "4e", 0.2014, 0.553, 0.2668], ["C", "4e", 0.2021, 0.1656, 0.4955], ["C", "4e", 0.2078, 0.0832, 0.5897], ["C", "4e", 0.2949, 0.0365, 0.4719], ["C", "4e", 0.2959, 0.6893, 0.2486], ["C", "4e", 0.3018, 0.6249, 0.1578], ["C", "4e", 0.3882, 0.6702, 0.0392], ["C", "4e", 0.3932, 0.7523, 0.1306], ["O", "4e", 0.1099, 0.1421, 0.9357]], "relaxed_in": "r²SCAN+rVV10", "starting_structure": "a measured one from the Crystallography Open Database"}, "ground_state": {"method": "r²SCAN+rVV10", "program": "our DFT code", "energy_above_hull_meV_per_atom": 208, "magnetic_order": "none"}, "notes_on_the_results": {"notes": ["The remaining notes are on the crystal's structure and ground state.", "In our tests on crystals of molecules, so narrow a gap in r²SCAN+rVV10 was typically 25 to 40% narrower than HSE06's."]}, "run_times": {"this_property": ["Our DFT code, r²SCAN+rVV10 single point with density of states (70 atoms, 54 k-points, 360-point k-mesh for the density of states): 1.8 min on 16 vCPUs (AMD EPYC)."]}}